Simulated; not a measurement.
{"formula": "NpBr3Cl", "space_group": "Pmma", "property": "effective masses", "method": {"name": "r²SCAN+rVV10 without spin–orbit coupling or phonons, as the bare bands' conductivity masses, averaged over each edge's carriers at 300 K", "program": "The DFT code and BoltzTraP2 26.3.1"}, "notes": ["A carrier's mass is the harmonic mean over directions.", "The distance to the next band is the least at one k-point, among the states within 0.1 eV of the edge.", "The masses are averaged over magnetic domains.", "The moments are held in their order, which a real crystal may have lost at 300 K. Another order, even of nearly the same energy, can halve or double a heavy mass.", "Values are capped at 50 mₑ. A heavier mass is only rough, and the interpolation's noise can make it far too light.", "In reality an actinide's 5f bands are much changed by spin–orbit coupling and by correlation, which are left out, so the figures for any edge that is made of them are only a rough guide.", "The remaining notes are on the crystal's structure and ground state.", "A partly filled 5f shell has several states in r²SCAN, and a calculation can end in one that is up to 0.1 eV per atom above the lowest, with another gap and another ranking of the magnetic orders.", "The ground state's moments on neptunium are the spins alone, without the orbital moments that spin–orbit coupling brings. The real moments on neptunium, and their order, may be quite different, or they may vanish.", "r²SCAN puts the filled 5f levels of neptunium too high and the empty ones too low, so the real gap may be much wider than r²SCAN's, as it was by 1.5 to 2 eV in our tests of three dioxides.", "With spin–orbit coupling a gap in r²SCAN+rVV10 is usually too narrow, so it needn't be nearer the real one than the gap without.", "r²SCAN+rVV10 can choose the wrong magnetic order, or give one to a crystal that really has none."], "caution": "Some of these results are doubtful; see the notes after them.", "structure": {"cell": {"a": 8.767, "b": 4.258, "c": 8.879}, "sites": [["Np", "2e", 0.25, 0, 0.2394], ["Br", "2e", 0.25, 0, 0.5388], ["Br", "4j", 0.0347, 0.5, 0.2383], ["Cl", "2e", 0.25, 0, 0.9583]], "relaxed_in": "r²SCAN+rVV10", "starting_structure": "a calculated one from the Alexandria database"}, "values": {"electron_mass_mₑ": 15, "electron_masses_by_direction_mₑ": {"along b": 6.0, "along c": "over 50", "along a": "over 50"}, "electron_density_of_states_mass_mₑ": 12, "effective_density_of_conduction_states_at_300_K_per_cm3": 1e+21, "distance_to_the_next_conduction_band_of_its_spin_eV": 0.0, "hole_mass_mₑ": 7.9, "hole_masses_by_direction_mₑ": {"along b": 3.1, "along c": 38, "along a": 39}, "hole_density_of_states_mass_mₑ": 6.3, "effective_density_of_valence_states_at_300_K_per_cm3": 4e+20, "distance_to_the_next_valence_band_of_its_spin_eV": 0.0}, "ground_state": {"method": "r²SCAN+rVV10", "program": "dft", "energy_above_hull_meV_per_atom": 21, "magnetic_order": "antiferromagnetic", "kind_of_order_is_decided_in_this_method": false}, "notes_on_the_results": {"notes": ["Electrons: 5.97 mₑ along b, 70 along c and 73 along a, with a harmonic mean of 15.4. Their density-of-states mass, with all bands and valleys, is 12.0 mₑ. At the edge's own wavevector, the next band of its spin lies 0.05 eV higher. Among the states within 0.1 eV of the edge, that vertical distance falls to zero.", "The gap of these bands, 1.34 eV, is well under HSE06's, 2.82, so their edges may be other states than the real ones, or have other shapes.", "The magnetic cell is twice as large as the crystal's primitive cell. That folds the bands, so the next band can be the same one, brought from another wavevector.", "The remaining notes are on the crystal's structure and ground state.", "Its orders lie further apart than couplings of spins could put them, mostly by their fillings of the 5f orbitals, so the order is in doubt."], "on_the_method": {"known_error": "We have no test on magnets or on bands as narrow as its electrons' and holes', whose masses depend strongly on the functional, and whose real carriers often hop as small polarons."}}, "run_times": {"this_property": ["r²SCAN+rVV10 single point with band energies, 4 runs (20 atoms, 81 k-points, spin-polarised): from 4.8 min (bands at 184 k-points) to 13 min (bands at 320 k-points) on 16 vCPUs, summing to 29 min.", "BoltzTraP2, band interpolation and Boltzmann transport (20 atoms, 24 bands, 174 irreducible k-points): 6 s on 4 vCPUs (Intel Xeon).", "Together these used 7.7 vCPU-hours."]}}